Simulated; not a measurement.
{"formula": "UFeSi", "space_group": "Pnma", "property": "a calculation that gave no result", "of": {"calculation": "a search for hops in a learned potential", "settings": {"ion": "Fe", "by": "vacancy"}}, "method": {"name": "a search for hops in a learned potential, for the crystal as relaxed in r²SCAN", "program": "UPET 0.3.1, and the DFT code"}, "notes": ["The remaining notes are on the crystal's structure and ground state.", "A partly filled 5f shell has several states in r²SCAN, and a calculation can end in one that is up to 0.1 eV per atom above the lowest, with another gap and another ranking of the magnetic orders. In our tests, r²SCAN's volumes for metals with moments on uranium ran from 4% too small to 7% too large.", "DFT can miss strong correlation in the 5f bands of uranium, so the real states at the Fermi level may be quite different.", "r²SCAN can give a metal moments that are too large, or that the real one lacks, and can choose the wrong order."], "caution": "The crystal's structure or ground state is in some doubt; see the notes after the results.", "structure": {"cell": {"a": 7.13, "b": 4.233, "c": 6.578}, "sites": [["U", "4c", 0.0214, 0.25, 0.1781], ["Fe", "4c", 0.356, 0.25, 0.944], ["Si", "4c", 0.195, 0.25, 0.6139]], "relaxed_in": "r²SCAN", "starting_structure": "a measured one from the Crystallography Open Database"}, "ground_state": {"method": "r²SCAN", "program": "dft", "energy_above_hull_meV_per_atom": 0, "magnetic_order": "ferrimagnetic", "kind_of_order_is_decided_in_this_method": false}, "notes_on_the_results": {"notes": ["No barrier is given for Fe by vacancies, since the lowest path that was found between Fe's own sites needs a hop of 3.04 Å, while Si's lie 2.42 Å from them, so that a cycle of jumps through those, which isn't tried, may be lower. So DFT had no sound path to calculate. The search ran in the learned potential PET-OMat, in a supercell of 48 atoms that repeats every 9.7 Å, with the crystal's lattice held. The vacancy and its saddles were then relaxed again in a cell of 288 atoms (17.2 Å), whose energies are given. Energies are counted from the vacancy's lowest form. The lowest hops are one of 3.04 Å, with its saddle at 1.78 eV; one of 4.38 Å in the ac plane, at 2.30 eV; one of 5.38 Å in the ac plane, at 2.38 eV; one of 4.23 Å along b, at 2.41 eV; one of 4.19 Å, at 2.59 eV. Of 6 candidate hops, all were followed to a saddle. As the potential relaxes them, without DFT, the hops that it followed to a saddle cross the crystal along b at 1.78 eV, which fails a check and may be far off. That figure doesn't count as a value. Every barrier, place, length and energy here, but the perfect crystal's, comes from structures that the learned potential relaxed and DFT didn't. Within one search, any second potential only recalculates the energies, with no atom moved, and its figures aren't given here.", "The remaining notes are on the crystal's structure and ground state.", "Started from a learned potential's guess instead, DFT relaxes the crystal into another form, with space group Pnma and 15.94 Å³ per atom, which is 3 meV per atom lower.", "The ground state's moments on uranium are the spins alone, without the orbital moments that spin–orbit coupling brings. The real moments on uranium, and their order, may be quite different, and in many such metals they vanish.", "The magnetic order is undecided, since the lowest states are too close to rank with confidence.", "Spin–orbit coupling takes the ground state's density of states at the Fermi level from 0.74 to 0.92 per eV per atom. So large a change may come from a sharp peak, and is then unreliable."]}, "run_times": {"this_calculation": ["The learned potential PET-OMat, relaxations and nudged elastic bands for a vacancy's hops, then single points of the smaller cell in MACE-MPA-0 (47 atoms, at least 6 paths, minima and saddles relaxed again with 287 atoms): 40 min on 16 vCPUs (AMD EPYC)."]}}